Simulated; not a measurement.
{"material": "amorphous SiO₂/largely crystalline HfO₂ with an oxide layer of 75% Tl and 25% Ti", "family": "dipole layers between amorphous silica and largely crystalline hafnia", "design": {"dopant": "Tl", "codopant": "Ti", "share": 25}, "added_cations_1e14_per_cm2": {"Ti": 1.81, "Tl": 5.44}, "method": "Learned potentials made this structure. NEP89 quenched the two films, and PET-MAD relaxed them, and then, with every mass set to 25 u, melted the middle of the stack at 5000 K, held it at 3200 K for 4.5 ps, cooled it to 1400 K in 9 ps and then to 100 K, and relaxed it. r²SCAN at 500 eV (PAW, Γ point, dipole correction) then relaxed it for up to 12 steps, towards 0.12 eV/Å. Atoms tagged 0 stayed where the potentials put them, and those tagged 2 moved as one body. The undoped stacks' and crystalline oxides' values were calculated beforehand in the DFT code, with the same PAW files. A threshold shift is the vacuum step of a blank, which is the same stack with a layer of HfO₂, less this stack's.", "check_against_measurements": "This method missed its check: for six elements, differences between mean shifts were 0.32 V off, where 0.25 was allowed and predicting no change gives 0.44. That supports a large change's direction, and not its size. The other quantities are unchecked. Measured with Ti alone, in other stacks: about +0.25 V for 1 nm of its oxide (Maeng et al., Applied Physics Letters 96, 082905, 2010). No measured shift was compared for Tl.", "limits": "There is no silicon channel, gate metal or fixed charge, and the layer was put at the interface by hand. The potentials have no explicit long-range electrostatics. PET-MAD's energies favour large dipoles more than r²SCAN's do, so it probably exaggerates differences between layers. The slab's free faces can set its gap. The melt's height is fixed by an assumed volume for each oxide, which the added thickness mostly repeats.", "note": "This is one small glass. Its step scatters from glass to glass by 0.6 to 1.2 V, depending on the layer, so only the mean of many is a prediction. A state's shares are as the DFT code divides it among the atoms, and another division would give other shares.", "zero_of_the_shifts": "The blank only adds HfO₂ to HfO₂, which should shift nothing, yet its vacuum step lies 0.26 ± 0.05 V from that of the stack with no layer, for an unknown cause. So the zero of these shifts is unsure by about that much, and those from the blank were mostly more negative than the measured ones.", "threshold_shift_of_all_cells_V": {"mean": -0.962, "standard_error": 0.072, "cells": 125, "mean_from_the_stack_with_no_layer": -0.69}, "r2SCAN": {"vacuum_step_hafnia_less_silica_eV": -0.839, "slab_gap_eV": 2.981, "highest_filled_state_shares": {"O": 0.93, "Si": 0.0, "Hf": 0.05, "Tl": 0.02, "Ti": 0.0}, "lowest_empty_state_shares": {"O": 0.3, "Si": 0.01, "Hf": 0.03, "Tl": 0.51, "Ti": 0.15}, "threshold_shift_V": -0.589, "largest_force_left_eV_per_angstrom": 0.097, "dopants": {"Ti": {"effective_coordination_number": 4.12, "oxygen_bond_angstrom": 1.855, "share_of_its_oxygens_on_Si": 0.56, "share_of_its_oxygens_on_Hf": 0.56}, "Tl": {"effective_coordination_number": 3.72, "oxygen_bond_angstrom": 2.669, "share_of_its_oxygens_on_Si": 0.67, "share_of_its_oxygens_on_Hf": 0.62}}, "Si_O_Si_bridges": 42, "oxygens_on_one_Si": 12, "O_O_bonds": 0}, "structure_from_the_learned_potentials": {"cell_angstrom": [10.5, 10.5, 29.0], "elements": "O Si Si Si O O O Si O O O Si Si O Si O Si Si Si O Si O O Si O O O Si Si O O O O O Si O O Si O O Si O O O O Si O O Si O O O O Si O Si O O O Si Si O O Si O O O O O O O O O O O O O O O Hf O O O Hf O O O Hf O O Hf O Hf O O O O Hf O O O Hf O O Hf O O Hf Hf Hf O O O Hf O Hf O O O O O Hf Hf Hf Hf O O O Hf Hf O O Hf O O O Hf Hf Hf O Hf O O O O Tl Tl Ti O O Tl Ti O O Tl O Tl Tl O", "tags": "001111000001101110010001101001100011101001111100110101001111100011011110122121111112121212212111211222211221211221212212121221111222122211212221111111111111111", "positions_angstrom": [[3.377, 3.662, 5.879], [4.443, 4.417, 6.863], [6.775, 6.114, 9.075], [3.796, 0.833, 12.371], [1.404, 7.962, 14.753], [9.99, 6.64, 11.759], [4.053, 10.207, 8.328], [3.452, 9.07, 7.325], [10.32, 10.194, 5.693], [0.429, 7.787, 6.976], [9.6, 4.135, 7.191], [3.747, 7.357, 11.19], [4.872, 10.086, 9.784], [0.727, 4.237, 5.236], [5.912, 3.599, 16.864], [4.341, 0.679, 10.843], [0.64, 7.764, 11.367], [1.226, 7.245, 8.325], [0.24, 4.218, 8.309], [2.004, 3.965, 19.388], [5.361, 7.169, 6.808], [0.87, 9.965, 8.148], [9.397, 2.346, 5.202], [0.557, 9.151, 13.997], [0.961, 1.455, 9.787], [4.699, 8.564, 6.421], [8.323, 2.064, 10.709], [9.644, 3.925, 5.604], [10.428, 0.563, 8.823], [2.219, 7.53, 11.786], [9.152, 10.441, 9.588], [4.219, 6.012, 6.74], [7.773, 5.666, 7.835], [6.551, 6.678, 5.816], [1.692, 2.362, 10.958], [5.766, 5.028, 9.805], [9.964, 3.904, 9.637], [0.819, 9.331, 6.648], [5.567, 4.522, 12.44], [2.749, 7.837, 8.163], [1.814, 3.294, 6.082], [7.822, 6.582, 10.224], [2.3, 1.42, 12.111], [4.628, 1.964, 13.182], [7.395, 6.502, 12.787], [5.841, 6.0, 13.077], [6.019, 4.172, 6.471], [0.948, 5.666, 8.421], [7.884, 0.433, 10.527], [6.493, 10.459, 9.714], [9.992, 1.498, 7.57], [0.21, 8.966, 12.398], [1.41, 1.772, 5.672], [4.099, 4.566, 9.874], [2.364, 9.515, 6.197], [7.235, 5.285, 6.326], [5.585, 5.755, 14.655], [2.904, 3.494, 10.563], [0.64, 7.86, 9.754], [9.383, 3.264, 10.982], [8.463, 6.063, 11.619], [4.112, 3.984, 8.388], [5.928, 7.349, 8.335], [10.37, 1.303, 5.988], [4.8, 7.062, 12.399], [0.315, 2.94, 11.748], [1.483, 3.366, 7.68], [7.859, 10.365, 12.013], [4.411, 8.624, 10.412], [8.614, 4.445, 11.777], [3.518, 6.018, 10.281], [8.346, 4.826, 5.209], [8.572, 6.454, 20.182], [3.359, 5.332, 21.98], [10.358, 0.081, 21.977], [8.665, 9.111, 20.084], [6.857, 7.86, 21.79], [8.76, 1.446, 20.174], [3.24, 1.47, 18.236], [3.365, 7.732, 19.639], [3.237, 6.579, 18.0], [8.126, 3.769, 19.561], [6.944, 7.309, 18.323], [10.359, 3.858, 23.366], [1.65, 9.135, 19.65], [8.607, 2.564, 23.737], [1.46, 1.491, 20.203], [1.608, 1.195, 22.26], [4.568, 10.451, 16.11], [5.107, 7.817, 23.746], [3.359, 3.857, 23.363], [3.421, 4.318, 14.451], [5.11, 1.194, 22.26], [5.418, 3.93, 19.717], [1.503, 6.636, 20.093], [1.477, 10.44, 14.259], [3.357, 2.606, 21.777], [1.406, 0.375, 18.54], [5.032, 1.358, 20.156], [1.612, 5.005, 23.797], [3.358, 0.079, 21.974], [8.608, 6.45, 22.277], [1.607, 2.564, 23.731], [5.194, 6.735, 20.184], [10.27, 8.123, 19.666], [8.608, 10.261, 23.794], [10.359, 5.334, 21.985], [6.809, 8.678, 19.711], [10.357, 9.114, 23.373], [3.709, 5.806, 16.041], [4.411, 4.164, 17.064], [5.108, 2.563, 23.732], [10.351, 2.61, 21.779], [10.215, 2.888, 19.618], [5.109, 5.004, 23.796], [6.937, 5.468, 19.377], [10.349, 7.861, 21.791], [8.606, 7.818, 23.752], [1.966, 9.648, 16.849], [6.857, 2.608, 21.778], [6.793, 0.016, 18.795], [8.608, 1.197, 22.263], [6.943, 2.138, 19.671], [5.11, 6.446, 22.274], [6.86, 3.856, 23.365], [6.953, 4.75, 17.369], [4.593, 9.185, 19.057], [6.142, 3.16, 15.308], [4.969, 0.353, 17.981], [3.358, 9.113, 23.369], [6.86, 5.333, 21.982], [1.609, 10.26, 23.791], [3.189, 9.407, 15.099], [5.107, 10.259, 23.792], [1.606, 7.818, 23.744], [8.61, 5.006, 23.798], [1.362, 5.527, 18.277], [3.66, 2.936, 19.716], [6.858, 9.112, 23.372], [6.127, 2.209, 17.712], [1.608, 6.447, 22.274], [6.859, 0.079, 21.977], [3.356, 7.857, 21.789], [10.206, 9.663, 18.003], [9.778, 9.212, 15.051], [9.19, 1.13, 13.687], [7.619, 6.98, 16.048], [4.978, 3.588, 13.925], [0.151, 7.217, 17.738], [0.122, 1.832, 17.982], [1.011, 5.326, 13.925], [0.344, 8.719, 16.638], [10.186, 4.493, 18.339], [1.799, 5.221, 16.314], [2.162, 2.414, 15.789], [3.916, 9.962, 13.217], [9.274, 3.676, 16.345], [6.456, 9.343, 13.724], [3.984, 7.676, 15.474]]}, "structure_after_r2SCAN": {"cell_angstrom": [10.5, 10.5, 29.0], "elements": "O Si Si Si O O O Si O O O Si Si O Si O Si Si Si O Si O O Si O O O Si Si O O O O O Si O O Si O O Si O O O O Si O O Si O O O O Si O Si O O O Si Si O O Si O O O O O O O O O O O O O O O Hf O O O Hf O O O Hf O O Hf O Hf O O O O Hf O O O Hf O O Hf O O Hf Hf Hf O O O Hf O Hf O O O O O Hf Hf Hf Hf O O O Hf Hf O O Hf O O O Hf Hf Hf O Hf O O O O Tl Tl Ti O O Tl Ti O O Tl O Tl Tl O", "tags": "001111000001101110010001101001100011101001111100110101001111100011011110122121111112121212212111211222211221211221212212121221111222122211212221111111111111111", "positions_angstrom": [[3.377, 3.662, 5.879], [4.443, 4.417, 6.863], [6.778, 6.117, 9.072], [3.835, 0.799, 12.304], [1.206, 7.95, 14.63], [10.014, 6.649, 11.74], [4.053, 10.207, 8.328], [3.452, 9.07, 7.325], [10.32, 10.194, 5.693], [0.429, 7.787, 6.976], [9.6, 4.135, 7.191], [3.762, 7.372, 11.178], [4.9, 10.075, 9.753], [0.727, 4.237, 5.236], [6.012, 3.442, 16.707], [4.353, 0.685, 10.774], [0.639, 7.794, 11.334], [1.226, 7.245, 8.325], [0.24, 4.218, 8.309], [2.114, 3.843, 19.205], [5.361, 7.169, 6.808], [0.87, 9.965, 8.148], [9.397, 2.346, 5.202], [0.458, 9.213, 13.888], [0.969, 1.451, 9.787], [4.699, 8.564, 6.421], [8.342, 2.047, 10.735], [9.644, 3.925, 5.604], [10.428, 0.563, 8.823], [2.227, 7.594, 11.752], [9.159, 10.438, 9.591], [4.219, 6.012, 6.74], [7.773, 5.666, 7.835], [6.551, 6.678, 5.816], [1.713, 2.364, 10.95], [5.757, 5.043, 9.786], [9.959, 3.879, 9.625], [0.819, 9.331, 6.648], [5.67, 4.524, 12.382], [2.749, 7.837, 8.163], [1.814, 3.294, 6.082], [7.838, 6.575, 10.21], [2.356, 1.441, 12.096], [4.75, 1.873, 13.1], [7.432, 6.522, 12.764], [5.886, 5.996, 13.051], [6.019, 4.172, 6.471], [0.948, 5.666, 8.421], [7.88, 0.418, 10.516], [6.511, 10.462, 9.662], [9.992, 1.498, 7.57], [0.151, 9.029, 12.282], [1.41, 1.772, 5.672], [4.093, 4.58, 9.868], [2.364, 9.515, 6.197], [7.235, 5.285, 6.326], [5.678, 5.752, 14.635], [2.911, 3.51, 10.555], [0.623, 7.869, 9.727], [9.405, 3.252, 10.986], [8.492, 6.066, 11.6], [4.112, 3.984, 8.388], [5.928, 7.349, 8.335], [10.37, 1.303, 5.988], [4.818, 7.027, 12.37], [0.344, 2.945, 11.739], [1.483, 3.366, 7.68], [7.786, 10.334, 11.988], [4.454, 8.618, 10.393], [8.646, 4.451, 11.767], [3.504, 6.03, 10.277], [8.346, 4.826, 5.209], [8.656, 6.3, 20.009], [3.446, 5.183, 21.808], [10.445, -0.068, 21.805], [8.724, 8.944, 19.938], [6.945, 7.71, 21.618], [8.852, 1.284, 20.003], [3.314, 1.305, 18.063], [3.441, 7.602, 19.485], [3.344, 6.449, 17.84], [8.211, 3.595, 19.382], [7.045, 7.15, 18.124], [10.446, 3.709, 23.194], [1.742, 9.004, 19.484], [8.694, 2.415, 23.565], [1.546, 1.366, 20.03], [1.695, 1.046, 22.088], [4.591, 10.219, 15.97], [5.194, 7.668, 23.573], [3.446, 3.708, 23.191], [3.545, 4.247, 14.298], [5.197, 1.045, 22.088], [5.501, 3.772, 19.545], [1.588, 6.503, 19.923], [1.493, 10.411, 14.14], [3.444, 2.457, 21.604], [1.469, 0.242, 18.383], [5.115, 1.199, 19.972], [1.699, 4.856, 23.625], [3.445, -0.07, 21.802], [8.695, 6.301, 22.105], [1.695, 2.415, 23.558], [5.292, 6.602, 20.008], [10.343, 7.995, 19.513], [8.696, 10.112, 23.622], [10.446, 5.185, 21.812], [6.882, 8.502, 19.533], [10.444, 8.965, 23.2], [3.798, 5.686, 15.929], [4.496, 3.964, 16.886], [5.195, 2.414, 23.56], [10.438, 2.46, 21.607], [10.278, 2.75, 19.469], [5.196, 4.854, 23.623], [7.022, 5.303, 19.221], [10.436, 7.712, 21.619], [8.693, 7.669, 23.58], [1.948, 9.508, 16.694], [6.944, 2.458, 21.605], [6.871, -0.155, 18.618], [8.695, 1.048, 22.09], [7.033, 1.956, 19.496], [5.198, 6.297, 22.101], [6.947, 3.707, 23.193], [7.036, 4.591, 17.237], [4.664, 9.038, 18.894], [6.308, 3.074, 15.143], [5.044, 0.194, 17.82], [3.446, 8.964, 23.197], [6.947, 5.184, 21.81], [1.697, 10.11, 23.619], [3.135, 9.298, 14.942], [5.194, 10.11, 23.62], [1.693, 7.669, 23.572], [8.697, 4.856, 23.626], [1.434, 5.399, 18.128], [3.739, 2.78, 19.541], [6.946, 8.963, 23.199], [6.224, 2.035, 17.524], [1.696, 6.298, 22.102], [6.946, -0.07, 21.805], [3.443, 7.708, 21.616], [10.242, 9.55, 17.907], [9.696, 9.344, 14.944], [8.921, 1.168, 13.705], [7.889, 6.633, 15.953], [5.091, 3.508, 13.804], [0.214, 7.104, 17.577], [0.192, 1.715, 17.817], [1.113, 5.301, 13.783], [0.301, 8.625, 16.485], [10.263, 4.376, 18.202], [1.89, 5.055, 16.177], [2.285, 2.326, 15.639], [3.93, 9.905, 13.109], [9.469, 3.459, 16.212], [6.456, 9.274, 13.802], [3.773, 7.491, 15.151]]}, "run_times": ["melt and quench of 2 cells with the learned potential PET-MAD, 64 runs (159 atoms): 1,997 to 5,311 s each on 4 vCPUs (AMD EPYC, Intel Xeon).", "r²SCAN relaxation, 125 runs (159 atoms): 112 to 1,273 s each on 16 vCPUs (AMD EPYC, Intel Xeon).", "HSE06 single point, 4 runs (159 atoms): 459 to 720 s each on 16 vCPUs (AMD EPYC)."]}